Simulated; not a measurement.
{"formula": "CaCu2Sb2", "space_group": "P4/nmm", "property": "plasma frequency and Fermi velocity", "method": {"name": "r²SCAN", "program": "The DFT code and BoltzTraP2 26.3.1", "known_error": "In our tests on 28 metals, its plasma frequencies missed the measured ones by 13% in the median and were mostly too high, most of all in the magnets Fe and FeSn, at 1.7 and 2.6 times the measured."}, "notes": ["BoltzTraP2 interpolated the bands from 616 irreducible k-points. The sums over the Fermi surface are at 300 K, without spin–orbit coupling. The plasma frequency is Drude's, unscreened. All electrons are taken to have one mean free path λ, which isn't calculated. Correlations that make electrons heavier are left out."], "caution": "The crystal's structure or ground state is in some doubt; see the notes after the results.", "values": {"plasma_frequency_eV": 4.87, "rms_fermi_velocity_1e5_m_per_s": 9.15, "resistivity_times_mean_free_path_1e-16_ohm_m2": 20.2, "lowest_plasma_frequency_eV": 2.05, "highest_plasma_frequency_eV": 5.79, "resistivity_times_mean_free_path_along_best_axis_1e-16_ohm_m2": 14.6, "resistivity_times_mean_free_path_along_worst_axis_1e-16_ohm_m2": 81.9}, "structure": {"origin_choice": 2, "cell": {"a": 4.448, "c": 10.877}, "sites": [["Ca", "2c", 0.25, 0.25, 0.2308], ["Cu", "2a", 0.75, 0.25, 0], ["Cu", "2c", 0.25, 0.25, 0.6366], ["Sb", "2b", 0.75, 0.25, 0.5], ["Sb", "2c", 0.25, 0.25, 0.8674]], "relaxed_in": "r²SCAN", "starting_structure": "a calculated one from the Open Quantum Materials Database"}, "ground_state": {"method": "r²SCAN", "program": "dft", "energy_above_hull_meV_per_atom": 44, "magnetic_order": "none"}, "notes_on_the_results": {"notes": ["The plasma frequency is 5.79 eV in the ab plane and 2.05 along c, with a root mean square of 4.87. On their own k-mesh, these sums have 0.23 states per eV and atom at the Fermi level.", "The resistivity times λ is 14.6 × 10⁻¹⁶ Ω m² in the ab plane and 81.9 along c, with a harmonic mean of 20.2.", "The remaining notes are on the crystal's structure and ground state.", "Learned potentials relaxed some other structures of this formula and put them higher, and DFT didn't calculate them, so one may still be lower."]}, "run_times": {"this_property": ["r²SCAN single point with band energies (10 atoms, 200 k-points, bands at 50 k-points): 20 s on 4 vCPUs (AMD EPYC).", "r²SCAN single point with band energies, 6 runs (10 atoms, 200 k-points): from 11 s (bands at 105 k-points) to 27 s (bands at 320 k-points) on 16 vCPUs (AMD EPYC), summing to 2.1 min.", "BoltzTraP2, band interpolation and Boltzmann transport, 4 runs (10 atoms, 6 bands): from 8 s (50 irreducible k-points) to 11 s (616 irreducible k-points) on 4 vCPUs (AMD EPYC), summing to 38 s.", "Together these used 37 vCPU-minutes."]}}